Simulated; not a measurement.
{"formula": "Zn2SeS", "space_group": "P3m1", "property": "Raman spectrum", "method": {"name": "harmonic modes at Γ, from force constants, Born charges and Raman tensors by perturbation theory in r²SCAN, with Placzek's formula for a powder's areas at 532 nm and 300 K, off resonance", "program": "The DFT code, with our own scripts for the modes, their symmetries and their areas", "known_error": "In our tests on 40 insulators, half of 110 measured Raman lines were met within 1.4%, and nine in ten within 7%; the line of largest area was the one that is measured strongest in 8 of 10 crystals (whose spectra we took from memory), and no efficiency was set against a measured one."}, "notes": ["Strongest means of largest area. Widths aren't calculated, and a narrow line may stand taller.", "Only a few kinds of bond are examined in naming a mode's motion, so it may also stretch others.", "The remaining notes are on the crystal's structure and ground state.", "The gap in r²SCAN is typically 20 to 30% too narrow, by our tests."], "caution": "Some of these results are doubtful; see the notes after them.", "values": {"lines_allowed_by_symmetry": 6, "strongest_line_cm-1": 187, "strongest_line_percent_of_area": 54, "strongest_line_efficiency_1e-9_per_cm_per_sr": 39, "total_efficiency_1e-9_per_cm_per_sr": 72, "lines": [{"frequency_cm-1": 63, "symmetry": "E", "area_percent_of_strongest": 15, "kinetic_energy_and_motion": "Zn 66%, Se 19%"}, {"frequency_cm-1": 187, "symmetry": "A1", "area_percent_of_strongest": 100, "kinetic_energy_and_motion": "Zn 93%"}, {"frequency_cm-1": 209, "symmetry": "A1", "area_percent_of_strongest": 5, "kinetic_energy_and_motion": "Se 60%, Zn 40%; stretches Zn–Se"}, {"frequency_cm-1": 215, "symmetry": "E", "area_percent_of_strongest": 16, "kinetic_energy_and_motion": "Zn 52%, Se 48%; stretches Zn–Se"}, {"frequency_cm-1": 258, "symmetry": "E", "area_percent_of_strongest": 39, "kinetic_energy_and_motion": "S 72%, Zn 28%; stretches Zn–S"}, {"frequency_cm-1": 302, "symmetry": "A1", "area_percent_of_strongest": 9, "kinetic_energy_and_motion": "S 82%; stretches Zn–S"}], "optical_modes_by_where_symmetry_allows_them": {"Raman and infrared": "3A1 + 3E"}, "mean_electronic_permittivity": 5.84}, "structure": {"cell": {"a": 3.903, "c": 6.411}, "sites": [["Zn", "1a", 0, 0, 0], ["Zn", "1b", "1/3", "2/3", 0.4775], ["Se", "1a", 0, 0, 0.6166], ["S", "1b", "1/3", "2/3", 0.1136]], "relaxed_in": "r²SCAN", "starting_structure": "a calculated one from the Open Quantum Materials Database"}, "ground_state": {"method": "r²SCAN", "program": "dft", "energy_above_hull_meV_per_atom": 16, "magnetic_order": "none"}, "notes_on_the_results": {"notes": ["In the vibration at 187 cm⁻¹, with the largest move of an atom taken as 0.1 Å, the first-order changes of length include +0.04 to +0.06 Å for Zn–S (2.33 to 2.37 Å long, and changing most at 2.33) and −0.08 to −0.04 Å for Zn–Se (2.42 to 2.46 Å long, and changing most at 2.46).", "For the three strongest lines, the sites with at least 15% of the kinetic energy are: Zn2 (48%) and Zn1 (45%) in the A1 line at 187 cm⁻¹; S (72%) and Zn1 (28%) in the E line at 258 cm⁻¹; Zn2 (52%) and Se (48%) in the E line at 215 cm⁻¹. An element's sites are numbered in the structure's order.", "With a least direct gap of only 2.08 eV in r²SCAN, the Raman strengths are rough, and in our test a gap of 1.2 eV gave ZnO the wrong strongest line. They grow fast as a gap narrows, so any error in the gap shows in them, and a laser of 2.33 eV that is near the real gap, or above it, gives other strengths, by resonance.", "Polar modes are given at their transverse frequencies, with only the Raman area that is scattered within about 15 cm⁻¹ of those. Their longitudinal and oblique waves scatter at other frequencies, up to 334 cm⁻¹, and are left out of the lines, the total and the shares.", "A separate calculation of its harmonic spectrum, by frozen waves, found no imaginary mode at its own wavevectors.", "The remaining notes are on the crystal's structure and ground state.", "Another structure of this formula, one from the Materials Project in space group P-4m2, lies 6 meV per atom below the crystal."]}, "run_times": {"this_property": ["r²SCAN DFPT Γ-point phonons, permittivity and Born charges with their ground state (4 atoms, 240 k-points, further k-points of its own for the field's response): 36 s on 4 vCPUs (AMD EPYC).", "r²SCAN DFPT Raman tensors and χ⁽²⁾ with their ground state (4 atoms, 144 k-points, 600-point k-mesh for the density and further k-points of its own for the field's response): 70 s on 16 vCPUs (AMD EPYC).", "Together these used 21 vCPU-minutes."]}}